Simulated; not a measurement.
{"formula": "Rb6H5Cl", "space_group": "C2/m", "property": "refractive index and optical absorption", "method": {"name": "r²SCAN+rVV10 by independent particles, moved to HSE06's gap, without excitons, local fields, phonons or spin–orbit coupling", "program": "dft", "known_error": "In our tests on 54 crystals with direct gaps over 1.2 eV, it missed the refractive index measured below the gap by 3% on average, while Abbe numbers were about a quarter too high, and absorption near the edge was often only half the measured."}, "notes": ["The onsets rest on HSE06's gap, which is too narrow in such halides, and leave out excitons, which lower a real edge and so take back part of that error. In our tests on five, that gap lay from 1.5 eV under the measured edge of absorption to 0.3 above it.", "The remaining notes are on the crystal's structure and ground state.", "The gap in r²SCAN+rVV10 is typically 20 to 30% too narrow, by our tests."], "structure": {"cell": {"a": 7.457, "b": 12.915, "c": 7.444, "beta": 109.5}, "sites": [["Rb", "4i", 0.2385, 0, 0.7641], ["Rb", "8j", 0.2377, 0.1756, 0.2443], ["H", "2a", 0, 0, 0], ["H", "4g", 0, 0.3351, 0], ["H", "4h", 0, 0.1671, 0.5], ["Cl", "2d", 0, 0.5, 0.5]], "relaxed_in": "r²SCAN+rVV10", "starting_structure": "a calculated one from the Alexandria database"}, "values": {"refractive_index_at_long_wavelengths": 1.6, "electronic_permittivity": 2.54, "refractive_index_at_589_nm": 1.64, "birefringence_at_long_wavelengths": 0.001, "birefringence_at_589_nm": 0.001, "abbe_number": 20, "onset_of_direct_absorption_at_1_per_μm_eV": 4.41, "onset_above_band_gap_eV": 0.01, "onset_of_direct_absorption_at_10_per_μm_eV": 4.53, "direct_absorption_at_589_nm_per_μm": 0, "efficiency_of_an_ideal_solar_cell_0.5_μm_thick_by_direct_absorption_percent": 0.0}, "ground_state": {"method": "r²SCAN+rVV10", "program": "dft", "energy_above_hull_meV_per_atom": 11, "magnetic_order": "none"}, "notes_on_the_results": {"notes": ["Every transition is moved up by 0.67 eV, which makes the least direct gap 4.40 eV, as in HSE06. That is also its band gap.", "The transition across r²SCAN+rVV10's least direct gap, at Γ, is allowed: its Kane energy 2|p|²/m is 1.76 eV, as a mean over polarisations.", "The polarisations' onsets lie close together: their spread, from where one reaches 1 per μm to where all do, is 0.03 eV.", "Up to 11 eV, the mean ε₂, smoothed by 0.1 eV, has peaks of 3.0 at 5.3 eV, 2.0 at 6.8 eV and 2.0 at 8.7 eV."]}, "run_times": {"this_property": ["HSE06 single point with band energies (12 atoms, 3×3×3 k-mesh, bands at 5 k-points): 9 s on 16 vCPUs (Intel Xeon).", "r²SCAN+rVV10 single point with independent-particle optics (12 atoms, 60 k-points, 30-point k-mesh for the optics, 94 bands, k·p interpolation between the k-points): 52 s on 4 vCPUs (Intel Xeon).", "r²SCAN+rVV10 single point with independent-particle optics (12 atoms, 60 k-points, 1 k-point for the optics, 30 empty bands): 29 s on 4 vCPUs (Intel Xeon).", "Together these used 7.8 vCPU-minutes."]}}